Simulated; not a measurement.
{"formula": "Sn2S3", "space_group": "Pnma", "property": "core-level binding energy in X-ray photoemission", "of": {"line": "S 2p3/2"}, "method": {"name": "HSE06 without the valence electrons' spin–orbit coupling, with a core electron taken out of one atom in a supercell of 60 atoms, and the valence electrons relaxed (ΔSCF)", "program": "dft", "known_error": "In our tests without moments, this calculation in HSE06 missed 25 measured lines of B to Ti by 0.45 eV on average, mostly on the low side."}, "notes": ["The hole leaves the supercell charged. The DFT code adds 0.20 eV for its periodic images, with the electrons' permittivity of 8.5 to 8.9 that it gives in r²SCAN.", "Counted from the valence band's top, an energy tells as much of that top as of the atom's charge, and a spectrum that is counted from the Fermi level would lie higher.", "The sites of S are numbered as the structure lists them, and a value without a site is the mean over its atoms.", "The energies are the calculation's own, with no measured line to set their scale. In the supercell, the DFT code's search for a lower state of the electrons was off. Satellites, vibrations and surfaces are left out."], "caution": "The crystal's structure or ground state is in some doubt; see the notes after the results.", "values": {"binding_energy_from_the_valence_band_top_eV": 160.7, "binding_energy_from_the_valence_band_top_by_site_eV": {"S1": 160.85, "S2": 160.67, "S3": 160.57}, "counted_from": "the valence band's top"}, "structure": {"cell": {"a": 8.974, "b": 3.758, "c": 14.084}, "sites": [["Sn", "4c", 0.0213, 0.25, 0.1682], ["Sn", "4c", 0.163, 0.25, 0.5517], ["S", "4c", 0.0199, 0.25, 0.3935], ["S", "4c", 0.1633, 0.25, 0.996], ["S", "4c", 0.2844, 0.25, 0.7122]], "relaxed_in": "r²SCAN+rVV10", "starting_structure": "a measured one from the Crystallography Open Database"}, "ground_state": {"method": "r²SCAN+rVV10", "program": "dft", "energy_above_hull_meV_per_atom": 0, "magnetic_order": "none"}, "notes_on_the_results": {"notes": ["The same calculation in plain r²SCAN gives a mean of 162.97 eV. Part of that difference is the core's own, and alike in all of the element's crystals.", "The remaining notes are on the crystal's structure and ground state.", "At its size, the gap in r²SCAN+rVV10 is typically 20 to 40% too narrow, by our tests, and can be under half the real one."]}, "run_times": {"this_property": ["HSE06 single point (20 atoms, 20 k-points): 30 s on 16 vCPUs (AMD EPYC).", "r²SCAN DFPT permittivity and Born charges with their ground state (20 atoms, 72 k-points, 72-point k-mesh for the density and further k-points of its own for the field's response): 77 s on 16 vCPUs (AMD EPYC).", "pydefect, image-charge correction: 2 s on 4 vCPUs (AMD EPYC).", "HSE06 ΔSCF core-level binding energy from a ground state and a spin-polarised core-hole run, 3 runs (60 atoms, 6 k-points): 43 to 60 min each on 32 vCPUs (Intel Xeon), summing to 2.6 h.", "r²SCAN+rVV10 single point (20 atoms, 18 k-points): 17 s on 4 vCPUs (AMD EPYC).", "r²SCAN single point (20 atoms, 18 k-points): 13 s on 4 vCPUs (AMD EPYC).", "r²SCAN ΔSCF core-level binding energy from a ground state and a spin-polarised core-hole run, 3 runs (60 atoms, 6 k-points): 99 s to 2.2 min each on 16 vCPUs (AMD EPYC), summing to 5.7 min.", "Together these used 84 vCPU-hours."]}}